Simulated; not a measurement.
{"step": "SiHCl3* → SiHCl2* + Cl*", "covered_by": "I*, 8 in the cell, or 5.9 a nm²", "face": "C54-TiSi₂(111)", "about": "Part of a network of reactions for the thermal atomic layer deposition of TiSi2 on itself. The slab was cut from the crystal at rev-vdW-DF2's lattice (a = 4.805, b = 8.267, c = 8.541 Å), and is 6.9 Å thick, with its lowest 42% of atoms held and Si outermost. In rev-vdW-DF2 it had the lowest surface energy of 26 endings of 9 low-index faces that aren't polar, each in its smallest cell, at chemical potentials midway between those of the film's equilibria with its two neighbouring solids. In rev-vdW-DF2's tests of this slab with Cl, CO and an adatom, a finer k-mesh than the energies' moved an energy of adsorption by up to 0.01 eV (1.1%), a wider cell (where the site was the same) by 0.006 eV (0.5%), and more held layers by 0.04 eV (3.5%), where the percentages are of those energies' mean size. The film is taken to be this form of the crystal, though it may grow in another, or be amorphous.", "method": "Plane-wave PAW DFT in our DFT code. rev-vdW-DF2 made the structures and vibrations, from starts that learned potentials proposed, and r²SCAN+rVV10, optB88-vdW and RPBE are single points on those structures. optB88-vdW is close kin to rev-vdW-DF2, so their agreement shows little. RPBE has no dispersion, so it binds large fragments too weakly, to the slab and to each other. A star marks what is adsorbed. Energies are electronic, with no zero-point energy unless they say so. PET-MAD ran with D3 dispersion. The slab is Ti24Si48, with its lowest 30 atoms held, in a cell of 1.36 nm² by 25 Å, with a dipole correction. Its k-mesh is 2×2 shifted for structures and 3×3 for energies, which are extrapolated from a Gaussian smearing of 0.2 eV. Each energy had a search for lower electronic states. rev-vdW-DF2's also tested for a magnet, and the other methods have spin only where it found one. In a bond or a structure the slab's atoms are marked (s) and the layer's (l), and z is from the slab's highest atom under the layer alone. Atoms count as bonded within 1.22 times the sum of their covalent radii plus 0.1 Å, and hollows of different stacking aren't told apart. Wavenumbers are with the slab held still, so by the reduced mass the stretch of a bond to one of its atoms is too low, by up to about half where that atom is much the lighter. The layer is held still too, so the stretch of a heavy atom's bond to one of its light atoms can be several times too low. The layer's copies are spectators, and whatever the equation names is added to them. Every structure has that same count, which stay whole on the slab but are arranged anew, and its energy is taken against the layer alone, as its own search arranged it, which needn't be the lowest way. What is added can squeeze the spectators into the rest of a small cell, which can cost more than on a wide face at this coverage. Only a metal atom that is added, bare or in a complex, may bond to spectators, and not if one of its ligands is their like. Any other bond to one counts as another species, and so as another step. Whether such a layer would form, or last at a process's temperature, isn't tested here. Each reactant and product is at its lowest found, in a cell of its own with the whole layer. But SiHCl3* was sought by landing the free molecule, so a lower form may lie behind a barrier. A path may pass through such a form, and the values still count from the given one.", "the_layer_alone_in_rev-vdW-DF2": {"copies_by_their_bonds": {"I to 1 Si and 1 Ti": 6, "I to 1 Si": 2}}, "search": "The learned potential PET-MAD began 18 scans and 40 guesses with the bonds half made, tried tops in 176 further arrangements of the spectators, and refined the lowest. DFT tried 2 of its lowest paths, and a lower one may exist. Moves between sites, of the spectators too, are taken to be faster than the step.", "known_errors": ["Against 15 barriers of small molecules on Ru, Rh, Ir and NiAl, derived from measurements (three are those of functionals that match molecular beams, one of them RPBE), the mean absolute error was 0.41 eV (46% of the mean size) in rev-vdW-DF2, 0.50 (55%) in r²SCAN+rVV10, 0.35 (39%) in optB88-vdW and 0.16 (18%) in RPBE. On average rev-vdW-DF2 put the 7 from the gas 0.56 eV (77%) too low, the 5 splittings on the surface 0.29 eV (31%) too low and the 3 recombinations 0.28 eV (22%) too high. In rev-vdW-DF2, 29 differences between them of over 0.2 eV (0.87 on average) were 58% off, and 86% had the right sign. So rev-vdW-DF2 missed our pass mark (0.2 eV and 25%, with differences under 50% off and 85% right in sign). RPBE met it. Trends between faces are barely tested. No measured case had a halogen, a precursor or a large ligand, or was on Mo or a silicide.", "That check is of clean faces. Among spectators only two values were checked, water's binding among O on Ru and CO's barrier to burning among O on Rh (with 0.44 of a layer, against the measured 0.5), and the mean absolute error was 0.18 eV (20% of the mean size) in rev-vdW-DF2, 0.33 (37%) in r²SCAN+rVV10, 0.18 (21%) in optB88-vdW and 0.27 (30%) in RPBE. These are too few for a pass.", "A lower arrangement may exist. A fragment that is no step's reactant has seldom had such a start.", "Of 161 random states and tops on covered faces, a search twice as long from another seed found one lower by over 0.1 eV for 29 (18%), by 1.12 eV at most, and only a higher one for 25. It found one for 1 of the 2 that had none.", "In 14 random cases with no spin in the narrower cells, VASP's r²SCAN+rVV10 gave the saddles' heights over their two ends within 0.008 eV of this program's on average (1.0% of their mean size), and 0.04 eV at worst."], "outcome": "On the lowest proposed path DFT couldn't converge this step's saddle, so the barrier is only an estimate, which may be too high or too low. The top is no stationary point: DFT relaxed it with its reacting coordinates held where PET-MAD's path was highest, and with springs on any other bond within the adsorbate that was about to part. ", "top_above_the_reactants_eV": {"clean": {"r²SCAN+rVV10": 0.72, "optB88-vdW": 0.71, "RPBE": 0.99}}, "top_above_the_free_molecule_eV": {"clean": {"r²SCAN+rVV10": 0.35, "RPBE": 1.21}}, "top_above_the_products_eV": {"clean": {"r²SCAN+rVV10": 1.15, "optB88-vdW": 1.12, "RPBE": 1.12}}, "reaction_energy_eV": {"covered": {"rev-vdW-DF2": 0.16, "r²SCAN+rVV10": 0.34, "optB88-vdW": 0.35, "RPBE": 1.32, "range": "1.16 eV, 214% of their mean size (0.19 eV without RPBE)", "signs": "agree"}, "clean": {"rev-vdW-DF2": -0.53, "r²SCAN+rVV10": -0.43, "optB88-vdW": -0.42, "RPBE": -0.12}}, "in_rev-vdW-DF2": {"apart": {"SiHCl3*": "it lies clear of the slab", "Cl*": "Cl to 1 Si", "SiHCl2*": "Si to 1 Si"}, "at_the_top": {"bonds_to_the_slab_Å": {"Si2–Si(s)": [2.54], "Cl4–Si(s)": [2.44]}, "own_bonds_Å": {"Cl1–Si2": 2.06, "Si2–H3": 1.52, "Si2–Cl4": 2.35, "Si2–Cl5": 2.09}, "bader_charge_e": -0.46, "bader_charges_e": {"Cl1": -0.75, "Si2": 2.26, "H3": -0.6, "Cl4": -0.64, "Cl5": -0.73}, "work_function_eV": {"the_layer_alone": 4.99, "with_it": 5.13}, "wavenumbers_cm-1": "64i 56 72 75 100 124 183 186 224 281 443 525 729 751 1887", "to_the_nearest_spectators_Å": ["Cl4–I(l) 3.32", "Cl1–I(l) 3.39", "Cl4–I(l) 3.42"]}}, "notes": ["The two faces' tops are bound in unlike ways, so their difference includes a change of path.", "In RPBE the reactant lies above the free molecule at this structure, so barriers and rates from that state mean little there."], "doubts": ["Some of these results are doubtful; see the notes after them."], "notes_on_the_results": {"doubts": ["SiHCl3* on the clean face has a pose 0.34 eV lower in rev-vdW-DF2 that counts as broken, though its Si–H distance is only 2.05 Å, so its energy depends on where a bond is taken to end.", "In rev-vdW-DF2 3 of 5 starts of SiHCl3* on the clean face didn't stay as they were. The lowest of those became SiCl3* + H*, 0.34 eV below the given state, which may be short-lived.", "Cl*, with the layer, moves an atom of the slab by about 1.15 Å, so it doesn't simply lie on the face as that was cut.", "SiHCl2*, with the layer, moves an atom of the slab by about 0.95 Å, so it doesn't simply lie on the face as that was cut.", "In rev-vdW-DF2 1 of 4 starts of SiHCl2* didn't stay as they were. The lowest of those bonded to a spectator, or changed or pushed off one, 0.26 eV above the given state.", "The top, with the layer, moves an atom of the slab by about 0.89 Å, so it doesn't simply lie on the face as that was cut."]}, "run_times": ["a search for a fragment's layers with the learned potential PET-MAD (90 atoms): 1,979 s on 16 vCPUs (AMD EPYC).", "anneals by molecular dynamics, and relaxations with a learned potential, and not DFT (80 atoms): 102 s on one shared H100.", "relaxations with a learned potential, and not DFT (80 atoms): 1 s on one shared H100.", "rev-vdW-DF2 relaxation of a slab in our DFT code, 5 runs (80 atoms): 56 to 98 s each on 16 vCPUs (AMD EPYC).", "rev-vdW-DF2 single point on a slab in our DFT code, with a search for lower electronic states, 4 runs (80 to 85 atoms): 37 to 368 s each on 16 vCPUs (AMD EPYC, Intel Xeon).", "a search for a fragment's poses with the learned potential PET-MAD (77 atoms): 491 s on 16 vCPUs (AMD EPYC).", "a search for a step's saddles with the learned potential PET-MAD, 2 runs (77 to 85 atoms): 993 to 2,400 s each on 16 vCPUs (AMD EPYC).", "a search for a fragment's poses among spectators with the learned potential PET-MAD (85 atoms): 557 s on 16 vCPUs (AMD EPYC).", "rev-vdW-DF2 search for a saddle and its ends in our DFT code, with the learned potential PET-MAD choosing the steps (85 atoms): 1,024 s on 16 vCPUs (AMD EPYC).", "r²SCAN+rVV10 single point on a slab in our DFT code, with a search for lower electronic states, 2 runs (80 to 85 atoms): 123 to 276 s each on 16 vCPUs (AMD EPYC, Intel Xeon).", "optB88-vdW single point on a slab in our DFT code, with a search for lower electronic states, 2 runs (80 to 85 atoms): 45 to 61 s each on 16 vCPUs (AMD EPYC, Intel Xeon).", "RPBE single point on a slab in our DFT code, with a search for lower electronic states, 2 runs (80 to 85 atoms): 40 to 48 s each on 16 vCPUs (Intel Xeon).", "rev-vdW-DF2 force constants of an adsorbate by finite differences in our DFT code (85 atoms): 511 s on 16 vCPUs (AMD EPYC)."]}